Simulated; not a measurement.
{"formula": "Y2GeNbN5", "space_group": "Cmc2_1", "property": "Seebeck coefficient against doping and temperature", "of": {"carriers": "holes"}, "method": {"name": "Boltzmann equation at a constant relaxation time, on r²SCAN's bands with spin–orbit coupling", "program": "The DFT code and BoltzTraP2 26.3.1", "known_error": "In our tests on 18 doped crystals with gaps under 1 eV in r²SCAN, it missed 76 measured coefficients by 24 μV/K in the median, and nine in ten by under 100. Our checks add no k-points between the lines that a note describes, so a value can occasionally be off by several times what they show, above all where many bands cross near an edge, as in a supercell."}, "notes": ["The undoped values hang on the gap, and the coefficient above all on the assumption that electrons and holes have the same relaxation time. At 300 K they hold only for a perfect crystal, since a real one's defects can outnumber so few carriers.", "Each mass is that of one parabolic band with as many holes and the same conductivity or Seebeck coefficient. Those are of the holes alone, and count the undoped crystal's own among them.", "The values without an axis are for grains of all orientations side by side.", "While one sign of carrier conducts, the coefficient depends on how the relaxation time changes with energy, and not on its length. The second set of values has scattering in proportion to the density of states, which in doped crystals missed measurements by more, nearly always falling short, and sometimes had the wrong sign.", "Doping only moves the Fermi level in the static crystal's bands, which is crude at 10²¹ per cm³. Phonon drag and polarons are left out, and whether the crystal can be so doped or so heated isn't calculated."], "caution": "Some of these results are doubtful; see the notes after them.", "values": {"net_doping_per_cm3": [1e+18, 1e+19, 1e+20, 1e+21], "seebeck_coefficient_microvolt_per_K": {"300 K": [483, 288, 123, 50], "600 K": [520, 401, 219, 93], "900 K": [-98, 342, 286, 132]}, "seebeck_coefficient_with_scattering_by_density_of_states_microvolt_per_K": {"300 K": [426, 233, 69, 1], "600 K": [376, 318, 134, 10], "900 K": [-263, 143, 186, 36]}, "seebeck_coefficient_by_axis_microvolt_per_K": {"a": {"300 K": [484, 289, 120, 50], "600 K": [451, 396, 214, 102], "900 K": [-254, 246, 290, 150]}, "b": {"300 K": [498, 304, 147, 63], "600 K": [597, 445, 263, 106], "900 K": [192, 452, 317, 136]}, "c": {"300 K": [478, 283, 116, 38], "600 K": [546, 385, 201, 73], "900 K": [65, 380, 263, 110]}}, "conductivity_over_relaxation_time_1e18_per_ohm_m_s": {"300 K": [0.032, 0.31, 2.9, 20], "600 K": [0.029, 0.26, 2.5, 18], "900 K": [0.17, 0.25, 2.0, 15]}, "conductivity_over_relaxation_time_by_axis_1e18_per_ohm_m_s": {"a": {"300 K": [0.035, 0.34, 3.2, 19], "600 K": [0.032, 0.28, 2.6, 18], "900 K": [0.29, 0.3, 2.1, 16]}, "b": {"300 K": [0.015, 0.15, 1.5, 20], "600 K": [0.017, 0.16, 1.6, 17], "900 K": [0.075, 0.17, 1.5, 14]}, "c": {"300 K": [0.046, 0.45, 3.9, 21], "600 K": [0.037, 0.35, 3.2, 18], "900 K": [0.14, 0.28, 2.4, 15]}}, "undoped_seebeck_coefficient_microvolt_per_K": {"300 K": -346, "600 K": -212, "900 K": -177}, "undoped_seebeck_coefficient_with_scattering_by_density_of_states_microvolt_per_K": {"300 K": -633, "600 K": -378, "900 K": -299}, "undoped_seebeck_coefficient_by_axis_microvolt_per_K": {"a": {"300 K": -660, "600 K": -394, "900 K": -308}, "b": {"300 K": -185, "600 K": 27, "900 K": 104}, "c": {"300 K": 235, "600 K": 67, "900 K": -26}}, "undoped_conductivity_over_relaxation_time_1e18_per_ohm_m_s": {"300 K": 1.5e-05, "600 K": 0.014, "900 K": 0.18}, "undoped_conductivity_over_relaxation_time_by_axis_1e18_per_ohm_m_s": {"a": {"300 K": 2.7e-05, "600 K": 0.024, "900 K": 0.32}, "b": {"300 K": 6e-06, "600 K": 0.0056, "900 K": 0.073}, "c": {"300 K": 1.3e-05, "600 K": 0.011, "900 K": 0.14}}, "undoped_carriers_of_each_sign_per_cm3": {"300 K": 170000000000000.0, "600 K": 1.7e+17, "900 K": 2.5e+18}, "fermi_level_below_the_valence_band_top_eV": {"300 K": [-0.08, -0.02, 0.07, 0.25], "600 K": [-0.22, -0.1, 0.03, 0.23], "900 K": [-0.32, -0.22, -0.04, 0.19]}, "conductivity_mass_in_electron_masses": {"300 K": [0.89, 0.9, 0.99, 1.4], "600 K": [1.1, 1.1, 1.1, 1.6], "900 K": [1.3, 1.4, 1.4, 1.9]}, "seebeck_mass_in_electron_masses": {"300 K": [0.92, 0.93, 1.0, 1.7], "600 K": [1.1, 1.1, 1.2, 1.7], "900 K": [1.4, 1.4, 1.4, 1.7]}, "highest_power_factor_over_relaxation_time_1e10_W_per_m_K2_s": {"300 K": 5.7, "600 K": 16, "900 K": 27}, "doping_at_that_power_factor_per_cm3": {"300 K": 6e+20, "600 K": 6e+20, "900 K": 8e+20}, "seebeck_coefficient_at_that_power_factor_microvolt_per_K": {"300 K": 66, "600 K": 118, "900 K": 146}, "with_a_coefficient_of_at_least_100_microvolt_per_K": {"highest_power_factor_over_relaxation_time_1e10_W_per_m_K2_s": {"300 K": 4.4}, "doping_at_that_power_factor_per_cm3": {"300 K": 2e+20}, "seebeck_coefficient_at_that_power_factor_microvolt_per_K": {"300 K": 101}}, "gap_of_these_bands_eV": 0.59}, "structure": {"cell": {"a": 3.164, "b": 13.64, "c": 10.087}, "sites": [["Y", "4a", 0, 0.1174, 0], ["Y", "4a", 0, 0.1293, 0.4321], ["Ge", "4a", 0, 0.491, 0.2377], ["Nb", "4a", 0, 0.2259, 0.7073], ["N", "4a", 0, 0.057, 0.6644], ["N", "4a", 0, 0.2855, 0.0688], ["N", "4a", 0, 0.2965, 0.3428], ["N", "4a", 0, 0.3704, 0.7026], ["N", "4a", 0, 0.4995, 0.4202]], "relaxed_in": "r²SCAN", "starting_structure": "a calculated one from the Alexandria database"}, "ground_state": {"method": "r²SCAN", "program": "dft", "energy_above_hull_meV_per_atom": 4, "magnetic_order": "none"}, "notes_on_the_results": {"notes": ["The undoped crystal's own electrons and holes change the coefficient by 10 μV/K or more up to 10¹⁸ per cm³ at 600 K and up to 10¹⁹ at 900 K, and the second set's often at heavier doping and lower temperature too. Those values, of which some even have their sign reversed, hang on the gap, and on giving electrons and holes the same relaxation time. r²SCAN usually makes a gap too narrow. HSE06 gives these bands a gap of 1.09 eV.", "The bands have a gap of 0.59 eV, against a gap of 0.59 eV without spin–orbit coupling.", "Within 0.3 eV of their top, the valence bands have maxima at Γ (one valley) and at a point near k = (0.06, 0.01, 0) (2 valleys, 0.16 eV lower). Here k is in the reciprocal axes of the conventional cell. Valleys with a barrier of under 15 meV between them count as one. Where two bands cross, the interpolation can make the crossing look like a valley.", "The sums count the calculated bands' states within 1.2 eV of the band edges, with BoltzTraP2's limit on the Fermi function's argument (fd._FD_XMAX) set to 60. For the second set, our script finds the mean squared velocity at each energy in bins of 0.005 meV, on up to eight randomly shifted k-meshes.", "BoltzTraP2 interpolated the bands from 759 k-points that symmetry leaves distinct, and misses further points near the edges by about 1 meV. The crystal's lattice planes lie up to 10.1 Å apart, so each k-point near a band edge was put on a line of 16 across the zone, at right angles to those planes. As a check, the sums were repeated with lines of half as many, and with a Fourier series that is smoother from one line to the next, each time with other random shifts. That changes the given tables of Seebeck coefficients and conductivities by 5% or less, with a coefficient's size taken as at least 86 μV/K and at most 500.", "The highest power factor is sought among the dopings of 10¹⁷ to 10²¹ per cm³ that give the coefficient the carriers' own sign, and leave the Fermi level within 0.5 eV of the gap. At 300 K its coefficient is under 100 μV/K in size, so the carriers' own conduction of heat would leave a poor thermoelectric.", "The remaining notes are on the crystal's structure and ground state.", "At its size, the gap in r²SCAN is typically 20 to 40% too narrow, by our tests, and can be under half the real one."]}, "run_times": {"this_property": ["r²SCAN+SOC single point with band energies, 3 runs (18 atoms, 120 k-points): from 53 s (bands at 87 k-points) to 77 s (bands at 97 k-points) on 16 vCPUs (Intel Xeon), summing to 3.2 min.", "r²SCAN+SOC single point with band energies, 3 runs (18 atoms, 120 k-points, bands at 187 k-points): 2.0 to 3.0 min each on 16 vCPUs (Intel Xeon), summing to 7.6 min.", "BoltzTraP2, band interpolation and Boltzmann transport, 3 runs (18 atoms, 20 bands): from 25 s (400 irreducible k-points) to 37 s (759 irreducible k-points) on 4 vCPUs (AMD EPYC), summing to 88 s.", "BoltzTraP2, band interpolation and search for valleys (18 atoms, 20 bands, 204 irreducible k-points): 4 s on 4 vCPUs (AMD EPYC).", "Together these used 3.0 vCPU-hours."]}}